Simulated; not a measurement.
{"formula": "Hf2Ni2Sn", "space_group": "P4_2/mnm", "property": "relaxed structure and formation energy", "method": {"name": "r²SCAN", "program": "dft", "known_error": "On alloys and other crystals with few anions or none in our tests, it missed measured formation enthalpies by 0.05 eV per atom and volumes by 1.5% on average. Its competing phases and elements may have used one too. Put on one zero, their energies agreed within 0.13 meV per atom in nine of ten, but about one magnetic run in fifty ended in another state."}, "notes": ["A learned potential took the relaxation's first steps, and DFT finished it. No distortion of lower symmetry was looked for, except any that an order of spins or orbitals brings, so the crystal may be unstable against one.", "The values with spin–orbit coupling rest on a further run, with no atom moved. All the others leave it out.", "The hull is built from a list of measured and predicted phases of these elements, in the same method. Most of those were relaxed by a learned potential and then loosely by DFT, which in a few left the potential's cell as it was.", "In our tests the cohesive energies of 22 transition metals missed by 0.4 eV per atom on average, and a compound carries its elements' errors in proportion.", "The states at the Fermi level are averaged over about 0.1 eV.", "A label such as Hf1 counts that element's sites, in the structure's order.", "The formation energy is relative to hcp Hf, ferromagnetic fcc Ni and grey Sn.", "r²SCAN puts grey tin, the reference for Sn, about 0.1 eV per atom too far below white tin, the metal (against the real difference in Mehl et al., arXiv:2010.07168). So a metal's formation energy can be about 0.1 eV too high for each Sn atom, as our fit to measured intermetallics also finds, with a wide scatter. That changes its energy above the hull only where elemental Sn is a competing phase."], "values": {"formation_energy_eV_per_atom": -0.579, "energy_above_hull_meV_per_atom": 30, "cohesive_energy_eV_per_atom": 5.64, "band_gap_eV": 0.0, "states_at_fermi_level_per_eV_per_atom": 0.43, "unenhanced_sommerfeld_coefficient_mJ_per_K2_per_mol_of_atoms": 1.01, "density_g_per_cm3": 11.86, "volume_Å3_per_atom": 16.61, "magnetic_order": "none", "formation_energy_with_spin_orbit_eV_per_atom": -0.581, "band_gap_with_spin_orbit_eV": 0.0, "states_at_fermi_level_with_spin_orbit_per_eV_per_atom": 0.42, "dimensions_of_bonding": 3, "is_polar": false, "nearest_neighbours_Å": {"Ni–Ni": 2.51, "Hf–Ni": 2.62, "Ni–Sn": 2.78}, "neighbours": {"Hf1": "6 Ni (2 at 2.63 and 4 at 2.75 Å), 5 Hf (1 at 3.02, 2 at 3.38 and 2 at 3.51 Å) and 4 Sn at 3.15 Å", "Hf2": "6 Ni (4 at 2.62 and 2 at 2.71 Å), 4 Sn at 3.08 Å and 5 Hf (2 at 3.38, 2 at 3.51 and 1 at 3.58 Å)", "Ni": "2 Ni at 2.51 and 2.89 Å, 6 Hf at 2.62 to 2.75 Å and 2 Sn at 2.78 Å", "Sn": "4 Ni at 2.78 Å, 8 Hf (4 at 3.08 and 4 at 3.15 Å) and 2 Sn at 3.37 Å"}, "lowest_mixture_of_other_formulas": [{"formula": "HfNiSn", "space_group": "F-43m", "share_of_atoms": 0.6, "formation_energy_eV_per_atom": -0.681, "structure_is_from": "the Materials Project"}, {"formula": "HfNi", "space_group": "Cmcm", "share_of_atoms": 0.4, "formation_energy_eV_per_atom": -0.5, "structure_is_from": "the Materials Project"}], "energy_above_that_mixture_meV_per_atom": 30}, "structure": {"cell": {"a": 7.017, "c": 6.745}, "sites": [["Hf", "4f", 0.1524, 0.1524, 0], ["Hf", "4g", 0.3194, 0.6806, 0], ["Ni", "8j", 0.3734, 0.3734, 0.2145], ["Sn", "4d", 0, 0.5, 0.25]], "relaxed_in": "r²SCAN", "before_relaxation": {"source": "a calculated one from the Materials Project", "space_group": "P4_2/mnm", "cell": {"a": 7.069, "c": 6.787}, "sites": [["Hf", "4f", 0.1523, 0.1523, 0], ["Hf", "4g", 0.3191, 0.6809, 0], ["Ni", "8j", 0.3737, 0.3737, 0.2156], ["Sn", "4d", 0, 0.5, 0.25]]}}, "measured": ["Measurements find no magnetic order, by magnetic susceptibility (Zumdick et al., Zeitschrift für anorganische und allgemeine Chemie, 1998)."], "notes_on_the_results": {"notes": ["Another structure of this formula, one from the Materials Project in space group P4/mbm, lies 11 meV per atom above the crystal.", "The relaxed crystal is itself among the listed phases, one from the Materials Project, and the Materials Project or the COD lists a sample in its space group.", "No lower state came from starting with parallel spins."]}, "run_times": {"relaxation_and_ground_state": ["r²SCAN single point, 4 runs (20 atoms): from 26 s (96 k-points, light settings) to 53 s (96 k-points, spin-polarised, light settings) on 4 vCPUs (AMD EPYC), summing to 2.5 min.", "r²SCAN single point (20 atoms, 250 k-points): 19 s on 16 vCPUs (AMD EPYC).", "r²SCAN relaxation (20 atoms, 128 k-points, 5 steps): 25 s on 16 vCPUs (AMD EPYC).", "r²SCAN single point with band energies (20 atoms, 128 k-points, bands at 85 k-points): 31 s on 16 vCPUs (AMD EPYC).", "r²SCAN single point with density of states (20 atoms, 54 k-points, 432-point k-mesh for the density of states): 22 s on 16 vCPUs (AMD EPYC).", "r²SCAN+SOC single point with density of states (20 atoms, 54 k-points, 432-point k-mesh for the density of states): 84 s on 16 vCPUs (AMD EPYC).", "Together these used 58 vCPU-minutes."]}}